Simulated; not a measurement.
{"title": "Diffusion of Zr through RuTi, by Ti vacancies", "series": ["Guests in RuTi, on the Ti site", "Zr in intermetallic compounds, on a host atom's site"], "method": "Plane-wave PAW DFT in our DFT code, in a neutral periodic cell of the ideal crystal, of fixed size, at 0 K, with no zero-point energy or spin–orbit coupling. The learned potential PET-OMat-S 1.0 proposed starting structures, and gives none of the values. r²SCAN relaxed them with quicker settings: a 2×2×2 k-mesh, a smearing of 0.2 eV, coarser grids, larger cores for a host's late metals, and plane waves that fade out around 390 eV. r²SCAN's energies are single points at those structures, on a 5×5×5 mesh (interpolated from a coarser one) with that cutoff at 450 eV and a search for lower electronic and magnetic states, and are extrapolated from a smearing of 0.1 eV to none. PBEsol, RPBE and optB86b-vdW gave single points on the coarse mesh, with spin only where r²SCAN has moments and with those structures stretched to each one's own lattice, and take r²SCAN's correction for the mesh.", "search": "The potential found 8 forms and tried 42 paths between them. r²SCAN then made 9 relaxations, screened the saddles that could matter by single points, and made 2 climbing-image elastic bands, from bent starts. No saddle's vibrations were calculated. The search allows one vacancy, within 5.6 Å of the guest, and at most one host atom on a wrong site, so it leaves out clusters of vacancies. This is diffusion through the perfect lattice, while in a real film grain boundaries are often much faster.", "definitions": "The migration barrier is the highest saddle of the lowest path found on which the guest can travel without end, over the defect's lowest form. The pair has to travel as a whole, so the vacancy must also get round the guest, or leave it and come back. A binding energy is positive where the two attract. The activation energies are the highest saddle over the lone guest on its site, with and without the cost of making the vacancy, and hold at low temperature while few guests are paired. But where a vacancy costs less than the binding energy, most guests on these sites are paired in equilibrium, so the one with equilibrium vacancies counts from the pair, and equals the migration barrier. Clusters aren't allowed for. A guest that prefers another sort of site has to pay that difference too. A removed host atom goes to a reservoir at either of two limits. Each is where the host meets that pure element (hexagonal close-packed Ru; hexagonal close-packed Ti) or, if that comes first, where the other element's vacancies cost nothing. Each method has its own limits, which are named as in r²SCAN. These are outer bounds, which ignore antisites, the host's other compounds and any that the guest would form. A relaxation volume is by how much the defect would swell a free crystal, and directions are on the conventional cell's three axes.", "known_errors": "Against measurements, the main method's activation energies with equilibrium vacancies, taken at a pure element's chemical potential or midway between the two and not at these records' narrower limits, were 51% off on average (2.25 eV, and at worst 101% too high, for Mo in MoSi₂) for 10 cases in TiC, ZrC, NbC, NiAl, MoSi₂, TiSi₂, CoSi₂ and TiN, and 9 were too high. That misses our mark for the values. The other functionals erred alike. The cell's size and the search's limits explain a part. The rest, which wasn't tested, is probably that real samples are off stoichiometry, and diffuse by clusters of defects or along boundaries. So diffusion in a real film may be many decades faster. The barrier wasn't checked apart from the other terms. In tests, a final mesh 1.6 times as dense moved 9 barriers by 0.01 eV on average (0.4% of their size, and 0.03 eV at most), and 21 vacancies' formation energies by 0.03 eV on average (1.4% of their size, and 0.13 eV at most). Cells of twice the size moved 14 barriers by 0.09 eV on average (3.0% of their size, and 0.39 eV at most), and 12 vacancies' formation energies by 0.07 eV on average (2.3% of their size, and 0.29 eV at most). VASP in our DFT code's place moved 7 barriers by 0.01 eV on average (0.3% of their size, and 0.02 eV at most), and 4 vacancies' formation energies by 0.01 eV on average (0.3% of their size, and 0.02 eV at most). The search can miss a lower path or form. Of 53 routes that a test searched again, twice as hard and with other potentials, 4 ended with a saddle or a resting form over 0.1 eV lower, and 2 with one that much higher, by up to 23% of the barrier. Binding energies are less sure in proportion. The denser mesh moved 7 of them by 0.03 eV on average (9% of their size, and 0.06 eV at most), and the larger cells moved 10 by 0.04 eV (10%, and 0.14 eV at most).", "doubts": ["Some of these results are doubtful; see the notes after them."], "host": {"name": "RuTi", "structure": "CsCl type", "space_group": "Pm-3m (221)", "r²SCAN lattice constants, Å": [3.066, 3.066, 3.066], "r²SCAN bulk modulus, GPa": 229, "supercell": "108 sites, at least 13.01 Å from their images", "formation energy, eV per atom": {"r²SCAN": -0.85, "PBEsol": -0.75, "RPBE": -0.74, "optB86b-vdW": -0.76}, "r²SCAN mean Bader charges, e": {"Ru": -1.45, "Ti": 1.45}, "r²SCAN chemical potentials, in eV from the pure elements'": {"Ru-rich": {"Ru": 0.0, "Ti": -1.7}, "Ti-rich": {"Ru": -1.7, "Ti": 0.0}}}, "values": {"migration barrier, eV": {"r²SCAN": 2.64, "PBEsol": 2.64, "RPBE": 2.43, "optB86b-vdW": 2.56}, "vacancy's formation energy, eV": {"against pure Ti": {"r²SCAN": 3.86, "PBEsol": 3.66, "RPBE": 3.38, "optB86b-vdW": 3.44}, "Ru-rich": {"r²SCAN": 2.16, "PBEsol": 2.15, "RPBE": 1.9, "optB86b-vdW": 1.91}, "Ti-rich": {"r²SCAN": 3.86, "PBEsol": 3.66, "RPBE": 3.38, "optB86b-vdW": 3.44}}, "activation energy with equilibrium vacancies, eV": {"Ru-rich": {"r²SCAN": 4.62, "PBEsol": 4.64, "RPBE": 4.2, "optB86b-vdW": 4.33}, "Ti-rich": {"r²SCAN": 6.31, "PBEsol": 6.15, "RPBE": 5.68, "optB86b-vdW": 5.86}}, "binding energy of the lowest pair, eV": {"r²SCAN": 0.18, "PBEsol": 0.15, "RPBE": 0.14, "optB86b-vdW": 0.14}, "activation energy at a fixed concentration of vacancies, eV": {"r²SCAN": 2.46, "PBEsol": 2.49, "RPBE": 2.3, "optB86b-vdW": 2.42}, "r²SCAN binding energy of a pair 5.31 Å apart, partly with the quicker settings, eV": 0.02, "the path's highest hop that moves the guest": {"in which": "the guest moves 2.8 Å", "its top over the lowest pair, eV": {"r²SCAN": 2.47, "PBEsol": 2.47, "RPBE": 2.31, "optB86b-vdW": 2.43}}, "directions": "That barrier is for travel in all three dimensions.", "agreement": "r²SCAN, PBEsol, RPBE and optB86b-vdW put the migration barrier from 2.43 to 2.64 eV, a spread of 8% of r²SCAN's value."}, "rates": {"about": "Each is log₁₀ of a rate in s⁻¹, as ν exp(−E/kT) with that functional's energy. ν is 5.7 THz, the frequency in a sine-shaped well of the limiting hop's r²SCAN height, length and mass. That leaves out the entropy and the number of equivalent hops, which can add two or more decades, and an error of 0.1 eV is 0.75 decades at 400 °C.", "one pair's passages over the highest saddle": {"100 °C": {"r²SCAN": -22.9, "PBEsol": -22.8, "RPBE": -20.1, "optB86b-vdW": -21.8}, "400 °C": {"r²SCAN": -7.0, "PBEsol": -7.0, "RPBE": -5.5, "optB86b-vdW": -6.4}, "800 °C": {"r²SCAN": 0.4, "PBEsol": 0.4, "RPBE": 1.3, "optB86b-vdW": 0.7}}}, "the lowest form, in r²SCAN": {"form": "The guest is on a site of Ti, 0.13 Å from its centre. Empty site: Ti (2.9 Å from the guest).", "guest's nearest atoms' distances, Å": {"Ru": [2.66, 2.66, 2.66, 2.66, 2.76, 2.76, 2.76, 2.76], "Ti": [3.1, 3.1, 3.1, 3.1, 3.2]}, "guest's Bader charge, e": 1.52, "guest's Bader volume, Å³": 12.4, "guest's moment, μB": 0.0, "relaxation volume, Å³": -0.2, "atoms around the guest (x y z from it, Å)": "Ru -1.59 -1.42 1.59; Ru 1.60 -1.42 1.59; Ru -1.59 -1.42 -1.59; Ru 1.60 -1.42 -1.59; Ru -1.55 1.68 -1.55; Ru -1.55 1.68 1.55; Ru 1.55 1.68 1.55; Ru 1.55 1.68 -1.55; Ti 0.00 0.12 3.10; Ti 0.00 0.12 -3.10; Ti -3.10 0.12 0.00; Ti 3.10 0.12 0.00; Ti 0.00 3.20 0.00"}, "the highest saddle, in r²SCAN": {"on a hop in which": "an atom of Ti moves 2.88 Å", "that atom's nearest atoms' distances, Å": {"Ru": [2.35, 2.36, 2.37, 2.37]}, "guest's nearest atoms' distances, Å": {"Ru": [2.67, 2.67, 2.69, 2.69, 2.74, 2.74, 2.75, 2.75], "Ti": [3.09, 3.12, 3.13, 3.13, 3.17, 3.36]}, "guest's Bader charge, e": 1.53, "guest's Bader volume, Å³": 12.2, "guest's moment, μB": 0.0, "relaxation volume, Å³": 4.9, "atoms around the guest (x y z from it, Å)": "Ru -1.59 -1.46 1.57; Ru 1.59 -1.46 1.57; Ru -1.71 -1.35 -1.58; Ru 1.71 -1.35 -1.58; Ru -1.55 1.64 1.55; Ru 1.55 1.64 1.55; Ru -1.55 1.65 -1.56; Ru 1.55 1.65 -1.56; Ti 0.00 0.07 3.09; Ti 0.00 0.02 -3.12; Ti -3.13 0.10 0.01; Ti 3.13 0.10 0.01; Ti 0.00 3.17 0.00; Ti 0.00 -2.99 -1.53"}, "path": {"about": "Energies here are r²SCAN's with the quicker settings, over form A, which is the lowest with the final ones. These hops can be repeated without end, and each round advances the guest by 2.17 Å along [0 1 1] on average.", "forms": {"A": {"energy, eV": 0.0, "form": "The guest is on a site of Ti, 0.13 Å from its centre. Empty site: Ti (2.9 Å from the guest)."}, "B": {"energy, eV": 0.15, "form": "The guest is on a site of Ti, 0.02 Å from its centre. Empty site: Ti (4.3 Å from the guest)."}}, "hops": [{"from": "A", "to": "B", "in which": "an atom of Ti moves 2.88 Å", "top, eV": 2.65}, {"from": "B", "to": "A", "in which": "an atom of Ti moves 2.88 Å", "top, eV": 2.65}, {"from": "A", "to": "A", "in which": "the guest moves 2.8 Å", "top, eV": 2.46}]}, "notes_on_the_results": {"doubts": ["A host atom's hop limits the path, and atoms can take wrong sites well under its top. Cycles with two host atoms on wrong sites weren't tried, so the barrier is an upper bound."]}, "run_times": ["r²SCAN relaxation of the perfect supercell, in our DFT code (108 atoms): 68 s on 16 vCPUs (AMD EPYC).", "r²SCAN single points at the full cutoff, on the fine mesh with a search for lower electronic states, and on the coarse mesh, in our DFT code, 2 runs (107 to 108 atoms): 961 to 984 s each on 16 vCPUs (AMD EPYC).", "single points in PBEsol, RPBE, optB86b-vdW, in our DFT code, 2 runs (107 to 108 atoms): 192 to 217 s each on 8 vCPUs (AMD EPYC).", "relaxations of a reference crystal or molecule in each functional, in our DFT code, 8 runs (2 atoms): 6 to 15 s each on 8 vCPUs (AMD EPYC).", "a search for forms and paths with the learned potential PET-OMat-S 1.0, which only proposes structures (107 atoms): 433 s on 8 vCPUs (AMD EPYC).", "a stretch of the search for the lowest path, which is many r²SCAN relaxations and elastic bands, in our DFT code (107 atoms): 77 s on one H100.", "r²SCAN single points at the full cutoff, on the fine mesh with a search for lower electronic states, and on the coarse mesh, in our DFT code, 4 runs (107 to 108 atoms): 39 to 48 s each on one H100.", "single points in PBEsol, RPBE, optB86b-vdW, in our DFT code, 2 runs (107 to 108 atoms): 11 to 35 s each on one H100.", "a search for single sites' forms with the learned potential PET-OMat-S 1.0, which only proposes structures, 2 runs (107 to 108 atoms): 39 to 243 s each on 4 vCPUs (AMD EPYC).", "r²SCAN relaxations of one site, in our DFT code, 2 runs (107 to 108 atoms): 140 to 157 s each on 8 vCPUs (AMD EPYC, AMD EPYC 9755)."]}